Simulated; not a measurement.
{"formula": "K3NaTh2O6", "space_group": "C2/c", "property": "point defect", "of": {"defect": "N on O's site", "site": ["O", "8f", 0.151, 0.2671, 0.6521]}, "method": {"name": "DD-RSH-CAM supercell at one k-point, with the atoms held where r²SCAN left them after a search in PBEsol, and corrected for its size", "program": "VASP 6.6.1, with our DFT code for the band gap and the permittivities, and pydefect 0.10.1 for the correction", "known_error": "Four deep acceptors' levels were 0.4 to 1.2 eV deeper than measured."}, "notes": ["Charges from +1 to −1 were calculated, in a supercell of 72 atoms whose images lie 10.9 Å apart. There, at one mean-value k-point, away from Γ, VASP relaxed twelve defect structures with PBEsol, and then, with r²SCAN, the best at each charge that the defect held. A relaxation stops, often at its first step in the second functional, once it is predicted to gain under 4 meV more in the first or 8 meV in the second, and that gain is counted. One that runs out of steps may have up to 50 meV left. The size correction (after Kumagai and Oba) uses a static permittivity of 8.9 to 14.8 by axis. Of three sites it is on the one that is lowest at a charge of −1, by 0.00 and 0.01 eV in PBEsol. Its other charges were started only there, and on another site its levels may differ.", "Each charge's spin was chosen at a k-point that splits degenerate levels, and in PBEsol unless another came close there, so a higher one may be the true one. Only the nearest neighbours are listed, so longer bonds may be left out.", "The remaining notes are on the crystal's structure and ground state.", "The gap in r²SCAN is typically 20 to 30% too narrow, by our tests.", "With spin–orbit coupling a gap in r²SCAN is usually too narrow, so it needn't be nearer the real one than the gap without."], "caution": "Some of these results are doubtful; see the notes after them.", "structure": {"cell": {"a": 6.292, "b": 10.904, "c": 12.613, "beta": 99.54}, "sites": [["K", "4c", 0.25, 0.25, 0], ["K", "8f", 0.2326, 0.0776, 0.4998], ["Na", "4e", 0, 0.9164, 0.25], ["Th", "4e", 0, 0.2506, 0.25], ["Th", "4e", 0, 0.5833, 0.25], ["O", "8f", 0.0991, 0.4166, 0.1517], ["O", "8f", 0.151, 0.2671, 0.6521], ["O", "8f", 0.1503, 0.0995, 0.1527]], "relaxed_in": "r²SCAN", "starting_structure": "a measured one from the Crystallography Open Database"}, "values": {"host_band_gap_eV": 7.06, "stable_charges": [1, 0, -1], "transition_levels": [{"charges": "+1/0", "above_valence_band_eV": 2.7, "below_conduction_band_eV": 4.35}, {"charges": "0/-1", "above_valence_band_eV": 4.03, "below_conduction_band_eV": 3.02}]}, "ground_state": {"method": "r²SCAN", "program": "our DFT code", "energy_above_hull_meV_per_atom": 3, "magnetic_order": "none"}, "notes_on_the_results": {"notes": ["VASP then ran DD-RSH-CAM on three of the defect's structures and on the perfect cell, with the atoms held. Those are the states that were stable in r²SCAN or might become so, and the hybrid hasn't tested any other charge. The valence-band top is the perfect cell's highest level, moved by r²SCAN's step from its k-point to the true top, and the gap of 7.1 eV is DD-RSH-CAM's by our DFT code. These values leave out spin–orbit coupling, which narrows the ground state's gap by 0.22 eV. DD-RSH-CAM's share of exact exchange falls from 100% at short range to 31% at long range, which is the inverse of the crystal's electronic permittivity, and is half way between at 0.4 Å. Where a band edge is made of f levels, DD-RSH-CAM's gap can be far too wide. In our tests of CeO₂ and ThO₂, whose f shells are empty, it is 5.0 and 7.3 eV, where HSE06 gives 3.6 and 6.1.", "As the Fermi level rises through the gap, the defect's charge goes from +1 to 0, then −1. (+1/0) lies 2.70 eV above the valence-band top and 4.35 eV below the conduction-band bottom. (0/−1) lies 4.03 eV above the valence-band top and 3.02 eV below the conduction-band bottom.", "Counting from the valence-band top, the study from r²SCAN's energies, in HSE06's gap of 5.3 eV, has (+1/0) at 1.20 eV; (0/−1) at 2.56 eV. That puts (+1/0) 4.06 eV and (0/−1) 2.71 eV below HSE06's conduction-band bottom.", "At a charge of −1, it has 2 Th at 2.27 Å, 1 Na at 2.56 Å and 1 K at 2.77 Å, where O had 2 Th at 2.34 Å, 1 Na at 2.61 Å and 1 K at 2.75 Å. At a charge of 0, with one unpaired electron and 73% of the atoms' spin on one N, it has 2 Th at 2.28 to 2.48 Å, 1 Na at 2.58 Å and 1 K at 2.83 Å, where O had 2 Th at 2.34 Å, 1 Na at 2.61 Å and 1 K at 2.75 Å. At a charge of +1, with two unpaired electrons and 83% of the atoms' spin on one N, it has 2 Th at 2.55 Å, 1 Na at 2.60 Å, 3 K at 2.91 Å and 1 O at 3.07 Å, where O had 2 Th at 2.34 Å, 1 Na at 2.61 Å, 3 K at 2.75 to 2.92 Å and 1 O at 2.95 Å.", "At a charge of +1, DD-RSH-CAM leaves a force of 1.3 eV/Å, net of any in the perfect cell, on an atom, so that state might gain up to some tenths of an eV by relaxing."]}, "run_times": {"this_property": ["Our DFT code, r²SCAN DFPT permittivity and Born charges with their ground state (24 atoms, 30 k-points, further k-points of its own for the field's response): 28 s on 16 vCPUs (AMD EPYC).", "Our DFT code, RPA@r²SCAN dielectric matrix at one q-point with its ground state (24 atoms, 3 k-points, 1,780 empty bands, 150 eV screening cutoff): 1.7 min on 16 vCPUs (Intel Xeon).", "Our DFT code, DD-RSH-CAM single point (24 atoms, 12 k-points): 1.7 min on 16 vCPUs (Intel Xeon).", "Our DFT code, DD-RSH-CAM's screened stand-in single point with band energies (24 atoms, 12 k-points, bands at 1 k-point): 2.5 min on 16 vCPUs (Intel Xeon).", "Our DFT code, r²SCAN single point (24 atoms, 30 k-points): 11 s on 4 vCPUs (AMD EPYC).", "Our DFT code, HSE06 single point with band energies (24 atoms, 12 k-points, bands at 1 k-point): 1.8 min on 16 vCPUs (Intel Xeon).", "Our DFT code, r²SCAN single point with band energies (24 atoms, 50 k-points, bands at 4 k-points): 15 s on 16 vCPUs (Intel Xeon).", "Our DFT code, r²SCAN DFPT Γ-point phonons, permittivity and Born charges with their ground state (24 atoms, 30 k-points, further k-points of its own for the field's response): 64 s on 16 vCPUs (AMD EPYC).", "pydefect, finite-size charge corrections, 14 runs: 2 to 3 s each on 4 vCPUs, summing to 30 s.", "Its runs, timed or not, include those on the perfect crystal, and the semilocal search for the defect's structures."]}}